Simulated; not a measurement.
{"material": "amorphous Sn₀.₅Ti₀.₅O₁.₄₅N₀.₃₆ on GaN", "family": "amorphous insulators on GaN and silicon carbide", "design": {"channel": "GaN", "host": "Ti", "guest": "Sn", "share": 0.5, "nitrogen": 0.2}, "what": "band alignment of amorphous Sn₀.₅Ti₀.₅O₁.₄₅N₀.₃₆ on GaN(0001)", "method": "The line-up is the mean of 10 stacks in r²SCAN, and the insulator's edges are the median of 6 vibrating cells in dielectric-dependent PBE0. All were quenched with the learned potential PET-MAD. The channel's edges are HSE06's, with spin–orbit coupling. The code is our DFT code, but for the channel's lattice and spin–orbit shift and the permittivity, which are VASP's. The interfaces are abrupt, with no interlayer. A stack has a gap if r²SCAN gives it over 0.3 eV at its one k-point. The others are averaged in, and the barriers are unsound if they are the majority. The optical permittivity is from r²SCAN in VASP.", "check_against_measurements": {"summary": "Barriers for holes were compared with 18 photoemission values from three groups, mostly of simple oxides on GaN. A change of insulator within one group's values was 0.63 eV off, against 1.03 eV for predicting no change, but among the metal oxides alone it was hardly better than predicting no change. Barriers for electrons failed the same check (1.6 eV off, no better than no change), and oxynitrides, the interface's own dipole and the other properties are unchecked.", "properties": {"barrier for holes": {"bar": "missed, with an error in a change of 0.63 eV, where 0.5 was allowed and predicting no change gives 1.03", "least_change_taken_as_resolved": "0.65 eV"}}, "failed": {"barrier for electrons": "an error in a change of 1.63 eV, against a bar of 0.50 and 1.60 for predicting no change"}}, "known_limit": "Against 12 measured cases on GaN and SiC, ten of this method's conduction edges were within about 0.8 eV, as often high as low. MgO's was about 3 eV too low, and that of an oxide of Al and Ti 1.5 eV too high. So a change in the barrier for electrons between insulators was no better than predicting none.", "caveats": ["By our own rule, a cell is partly crystallised if its cations' strongest Bragg peak is over half a perfect crystal's. Glassy ones have 0.15 to 0.4 of it, and some lie between.", "The hybrid's gaps of these glasses can miss those of real films by about 2 eV either way. Silica's is 9.9 eV against a measured 8.9 (Afanas'ev and Stesmans, 2000), and MgO's barriers on GaN are 2.3 eV for holes and 0.1 for electrons, against a measured 1.2 and 2.8 (Supardan and colleagues, 2019)."], "against_photoemission": "This very pair wasn't compared. In the check's TiO₂ on GaN, the insulator's conduction edge over the channel's valence edge is 0.53 eV above one group's measured value, and the barrier for holes is 0.34 eV above one group's measured value. Nitrogen moves the valence edge, and this design may miss by another amount.", "percent_of_stacks_with_a_gap": 100.0, "channel_gap_ev": 3.154, "values": {"electron_barrier_ev": 0.085, "hole_barrier_ev": 0.023, "insulator_gap_ev": 3.262, "density_g_cm3": 4.715, "optical_permittivity": 5.062}, "standard_errors_of_sampling": {"electron_barrier_ev": 0.129, "hole_barrier_ev": 0.123, "insulator_gap_ev": 0.089, "density_g_cm3": 0.107, "optical_permittivity": 0.17}, "partly_crystallised_but_counted_with_the_rest": {"stacks": "0 of 10", "cells_of_the_glass": "0 of 6"}, "definitions": "The barrier for holes is the channel's valence edge less the insulator's, and that for electrons is the insulator's conduction edge less the channel's. By our own rule, the glass's valence edge passes over one filled level for every 20 anions, which in oxides usually puts it 0.2 to 0.7 eV under the highest, and with nitrogen can put it further. Its conduction edge passes over up to as many empty levels that are spread over fewer than ten atoms.", "run_times": ["r²SCAN and HSE06 on the channel's crystal in our DFT code (4 atoms): 11 s on 16 vCPUs (Intel Xeon).", "melt, quench and vibrations of the glass with PET-MAD, 6 runs (107 atoms): 877 to 2,845 s each on 4 vCPUs (AMD EPYC, Intel Xeon).", "r²SCAN relaxation of the glass in our DFT code, 6 runs (107 atoms): 274 to 1,668 s each on 16 vCPUs (AMD EPYC, Intel Xeon).", "levels of the glass in our DFT code, once with HSE06 and twice with dielectric-dependent PBE0, 6 runs (107 atoms): 598 to 853 s each on 16 vCPUs (Intel Xeon).", "melt and quench of the insulator on the channel with PET-MAD, 10 runs (289 atoms): 1,271 to 1,899 s each on 16 vCPUs (AMD EPYC).", "r²SCAN relaxation of the stack in our DFT code, 10 runs (379 atoms): 464 to 1,783 s each on 16 vCPUs (AMD EPYC, Intel Xeon)."]}